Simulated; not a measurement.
{"title": "HF breaking the Si–Si back bond of (*Si)₂SiF₂, with a second HF as the proton's relay, on Si(111), with one H on each top Si atom (after 1 HF)", "sort": "cleavage of a back bond", "process": "chemical etching, by neutral molecules or atoms in a vacuum, with no ions, light or solvent", "equation": "(*Si)₂SiF₂ + HF(g) + HF(g) → (*Si)SiF₃ + *SiH + HF(g)", "notation": "A star marks an atom that is bound to the rest of the solid, a dot a dangling bond, and (g) one molecule or atom in the gas.", "surface": "Si(111), with one H on each top Si atom. On the reacting Si atom, F took the place of H. The surface had already been through (*Si)₃SiF + HF(g) → (*Si)₂SiF₂ + *SiH. Each earlier step gave the lowest such product that a search found, whatever its barrier.", "molecules": ["HF, hydrogen fluoride"], "series": [{"series": "A molecule breaks one of a surface atom's bonds (the etchant: HF; the surface: Si(111), with one H on each top Si atom; the site: 1; the bond: to *Si (a back bond); the atom's end groups: F₂; the atom's bonds to the solid: 2; the earlier steps: 1 × HF)", "what_changes": "the proton's relay", "here": "HF"}, {"series": "A molecule breaks one of a surface atom's bonds (the etchant: HF; the proton's relay: HF; the atom's end groups: F₂; the atom's bonds to the solid: 2; the earlier steps: 1 × HF; the kind of bond: one to the solid)", "what_changes": "the surface and its site, and where an atom has unlike bonds the one that breaks", "here": "Si(111), with one H on each top Si atom; site 1; (*Si)₂SiF₂; bond to *Si (a back bond)"}, {"series": "A molecule breaks one of a surface atom's bonds (the etchant: HF; the proton's relay: HF; the surface: Si(111), with one H on each top Si atom; the site: 1; the atom's end groups at first: F; the kind of bond: one to the solid; the earlier steps' gas: HF)", "what_changes": "the number of earlier steps on that atom", "here": "1, (*Si)₂SiF₂, bond to *Si (a back bond)"}], "method": {"slab": "The slab was cut from the bulk crystal, with 3 bilayers and an H-capped back. The lowest bilayer and its H are held. For this record DFT relaxed all but the 27 held atoms of the slab's 74 (Si₅₄H₁₈F₂), in a periodic cell of 11.53 by 11.53 Å at 120° (1.15 nm²) that is 25 Å high.", "dft": "Plane-wave PAW DFT, with a cutoff of 570 eV (around which the plane waves fade out), a 2×2 mesh of k-points shifted from Γ by 0.5 and 0.5 of a step, Gaussian smearing of 0.01 eV and a dipole correction. Each gas is one molecule in a box, at the same cutoff. Structures were converged on r²SCAN+rVV10's own forces, to 0.03 eV/Å unless a doubt says otherwise, by our optimiser, in which a learned potential only chooses the next point. Each energy is then a single point with a search for lower electronic states, magnetic ones included. The values in HSE06-D3(BJ), rev-vdW-DF2, RPBE and ωB97M-V are such single points on r²SCAN+rVV10's structures, and not those methods' own minima or saddles. RPBE has no dispersion term, so can put a state that dispersion binds, as it does a large adsorbed molecule, far too high.", "search": "Paths were searched with the potential PET-MAD (PET-MAD-S 1.6, learned from r²SCAN without spin), with D3(BJ) added. From 2 choices of reacting atoms it relaxed 176 poses with the bonds half made, tried to climb from 6 of them to saddles, and drove the bonds from 16 other starts, and found 21 paths, repeats included. 6 of the lowest paths were then tried in DFT. The record gives one that runs downhill from the gas if there is one, and otherwise the lowest, preferring those without side reactions. Each saddle has a negative curvature in DFT, and was followed down on both sides. A lower path, or another reaction altogether, may exist. Any barrier between the gas and the path's start wasn't searched for in DFT. Beside those counts, a second search from 24 new starts, with another learned potential, offered DFT two further paths. The lowest product was also sought by a second search, from new starts.", "clusters": "A value “on a cluster” is the slab's in ωB97M-V, plus the named method's less ωB97M-V's on H18F4Si7, which is cut from each structure around the reacting atoms, with H on its 13 cut bonds. A gas is its own cluster. Those runs are the DFT code's, all-electron and scalar-relativistic, with the functionals in x2c-TZVPPall with added diffuse functions, and with no counterpoise correction. CCSD(T) is on restricted Hartree–Fock orbitals, with a frozen core and frozen natural orbitals, in x2c-TZVPPall, and MP2 adds the step to x2c-QZVPPall with diffuse functions, without extrapolating. Whatever the cluster leaves out, such as most of a molecule's binding by dispersion, stays the hybrid's. As a test of the cut, the change from r²SCAN+rVV10 to ωB97M-V in the barrier differs by 0.02 eV between cluster and slab, or 2% of that value.", "zero_point_terms": "They are harmonic, from the vibrations of 14 atoms at and around the reacting bonds, with all the others held.", "warnings": "The optimiser's points go through the program's interface for dynamics, which can warn of a trajectory's energy whenever the search jumps to an unrelated structure. A real change of electronic state at a given structure shows against its single point, and is then listed as a doubt."}, "known_errors": ["Where 17 saddles from the same search were set against experiments, mostly for small molecules on silicon and metals, r²SCAN+rVV10's energy from the gas was off by 0.38 eV on average (70% of their mean size), and too low in 16. Against seven measured activation energies of eliminations from silanes, halodisilanes and germanes in the gas, r²SCAN+rVV10 with zero-point terms was off by 0.18 eV on average (8%), and missed our mark on the changes between like reactions (0.28 eV off, or about 100% of their mean size). On those molecules ωB97M-V (7%) and CCSD(T) (5%) met our marks. The highest step of one atom's removal didn't predict the measured activation energies of eight whole etches of Si and SiO₂, and missed our mark. Three of those, all by halogens or their atoms, had a stage for which no path to a stable product was found, and the other five were off by 0.8 eV on average (about 80%).", "In a random 44 steps with a whole barrier, a harder search from another seed moved that by a mean 0.04 eV (3%), and lowered no highest saddle by over 0.05 eV, but in two it found only a barrier 0.3 or 0.5 eV (5 or 48%) higher. Of eight with a partial or stray path, it lowered one by 1.05 eV (75% of those barriers' mean). Of 11 with no barrier, it gave a saddle in one. ", "Energies are electronic ones, extrapolated to no smearing, with no zero-point, thermal or entropy terms and no spin–orbit coupling. They hold for this slab and coverage, and the slab's size wasn't varied for this case.", "A surface that earlier steps prepared may not be in its lowest form. "], "reacting_bonds": {"mechanism_searched": "The reacting Si atom gains F, and the Si atom from which it parts gains H. The proton goes by way of a second HF, which takes it and gives up one of its own.", "site_and_mechanism": "by a relay", "bonds_to_form": ["Si46–F75", "F77–H76", "Si43–H78"], "bonds_to_break": ["F75–H76", "F77–H78", "Si46–Si43"]}, "outcome": "Two saddles were found on the path. On its path the second molecule reacts by itself, and relays no proton, and the first only takes its place afterwards.", "values": [{"quantity": "barrier", "definition": "The energy of saddle 1 less that of the adsorbed complex. It's the path's largest rise from a minimum to a later saddle. The path itself starts 0.05 eV above the latter, and no barrier between those two was calculated.", "eV": {"r²SCAN+rVV10": 1.37, "CCSD(T) on a cluster": 1.79, "HSE06-D3(BJ)": 1.6, "rev-vdW-DF2": 1.42, "RPBE": 1.61, "ωB97M-V": 1.67}, "agreement": "The slab's 4 methods with dispersion span 0.30 eV, or 22% of r²SCAN+rVV10's value.", "zero_point_term_to_add_eV": {"r²SCAN+rVV10": -0.15}}, {"quantity": "saddle's energy from the gas", "definition": "The energy of saddle 1 less that of the reactants apart. It's negative where the saddle lies below the gas's level.", "eV": {"r²SCAN+rVV10": 0.62, "CCSD(T) on a cluster": 1.17, "HSE06-D3(BJ)": 0.93, "rev-vdW-DF2": 0.75, "RPBE": 1.34, "ωB97M-V": 1.01}, "agreement": "The slab's 4 methods with dispersion agree on the sign, and span 0.39 eV, or 63% of r²SCAN+rVV10's value. RPBE, without dispersion, has the same sign as r²SCAN+rVV10.", "zero_point_term_to_add_eV": {"r²SCAN+rVV10": 0.0}}, {"quantity": "reverse barrier", "definition": "The energy of saddle 1 less that of the path's end. It's the largest such rise on the way back from the path's end.", "eV": {"r²SCAN+rVV10": 2.11, "CCSD(T) on a cluster": 2.65, "HSE06-D3(BJ)": 2.18, "rev-vdW-DF2": 2.03, "RPBE": 2.09, "ωB97M-V": 2.54}, "agreement": "The slab's 4 methods with dispersion span 0.51 eV, or 24% of r²SCAN+rVV10's value.", "zero_point_term_to_add_eV": {"r²SCAN+rVV10": -0.09}}, {"quantity": "adsorption energy", "definition": "The energy of the adsorbed complex less that of the reactants apart. It's negative where the gas binds, before it reacts. Only places near the reacting sites were searched.", "eV": {"r²SCAN+rVV10": -0.75, "CCSD(T) on a cluster": -0.62, "HSE06-D3(BJ)": -0.66, "rev-vdW-DF2": -0.67, "RPBE": -0.27, "ωB97M-V": -0.67}, "agreement": "The slab's 4 methods with dispersion agree on the sign, and span 0.09 eV, or 12% of r²SCAN+rVV10's value. RPBE, without dispersion, has the same sign as r²SCAN+rVV10.", "zero_point_term_to_add_eV": {"r²SCAN+rVV10": 0.15}}, {"quantity": "reaction energy", "definition": "The energy of the products apart less that of the reactants apart. It's negative where the step releases energy. The surface after was relaxed from this path's end, and may not be in its lowest form.", "eV": {"r²SCAN+rVV10": -1.24, "CCSD(T) on a cluster": -1.27, "HSE06-D3(BJ)": -1.03, "rev-vdW-DF2": -1.07, "RPBE": -0.74, "ωB97M-V": -1.3}, "agreement": "The slab's 4 methods with dispersion agree on the sign, and span 0.27 eV, or 22% of r²SCAN+rVV10's value. RPBE, without dispersion, has the same sign as r²SCAN+rVV10.", "zero_point_term_to_add_eV": {"r²SCAN+rVV10": 0.04}}, {"quantity": "reaction energy before anything leaves", "definition": "The energy of the path's end less that of the reactants apart.", "eV": {"r²SCAN+rVV10": -1.49, "CCSD(T) on a cluster": -1.49, "HSE06-D3(BJ)": -1.24, "rev-vdW-DF2": -1.28, "RPBE": -0.75, "ωB97M-V": -1.53}, "agreement": "The slab's 4 methods with dispersion agree on the sign, and span 0.29 eV, or 19% of r²SCAN+rVV10's value. RPBE, without dispersion, has the same sign as r²SCAN+rVV10.", "zero_point_term_to_add_eV": {"r²SCAN+rVV10": 0.09}}, {"quantity": "desorption energy of what leaves", "definition": "The energy of the products apart less that of the path's end. It includes the surface's relaxation afterwards, and no barrier to it was searched for.", "eV": {"r²SCAN+rVV10": 0.25, "CCSD(T) on a cluster": 0.21, "HSE06-D3(BJ)": 0.21, "rev-vdW-DF2": 0.21, "RPBE": 0.01, "ωB97M-V": 0.23}, "agreement": "The slab's 4 methods with dispersion agree on the sign, and span 0.04 eV, or 16% of r²SCAN+rVV10's value.", "zero_point_term_to_add_eV": {"r²SCAN+rVV10": -0.06}}], "rate_constants": {"about": "log₁₀ of rates in s⁻¹ over one saddle at one site, by harmonic transition-state theory. Each takes its method's energies, and r²SCAN+rVV10's quantum vibrations of the atoms that the zero-point terms cover, with those under 50 cm⁻¹ raised to that. The spread is that of the methods with dispersion. It isn't the whole error, since tunnelling, other paths, anharmonic motion and the other atoms' entropy are left out. None is given where a barrier is too low for the theory, or from a molecule that the method binds by under 3kT. They haven't been checked against measurements, and aren't rates of growth or etching.", "tables": [{"of": "From the adsorbed complex over saddle 1. The molecule can desorb instead, so this doesn't rank gases by how readily they react.", "rates": [{"celsius": 25, "log10_per_second": {"r²SCAN+rVV10": -8.6, "CCSD(T) on a cluster": -15.7, "HSE06-D3(BJ)": -12.5, "rev-vdW-DF2": -9.5, "RPBE": -12.6, "ωB97M-V": -13.8}, "spread_in_decades": 7.1}, {"celsius": 250, "log10_per_second": {"r²SCAN+rVV10": 0.3, "CCSD(T) on a cluster": -3.7, "HSE06-D3(BJ)": -1.9, "rev-vdW-DF2": -0.2, "RPBE": null, "ωB97M-V": -2.6}, "spread_in_decades": 4.0}, {"celsius": 600, "log10_per_second": {"r²SCAN+rVV10": 5.1, "CCSD(T) on a cluster": 2.7, "HSE06-D3(BJ)": 3.8, "rev-vdW-DF2": 4.8, "RPBE": null, "ωB97M-V": 3.3}, "spread_in_decades": 2.4}]}, {"of": "Backwards from the path's end over saddle 1. The molecule can desorb instead, so this doesn't rank gases by how readily they react.", "rates": [{"celsius": 25, "log10_per_second": {"r²SCAN+rVV10": -22.1, "CCSD(T) on a cluster": -31.2, "HSE06-D3(BJ)": -23.2, "rev-vdW-DF2": -20.7, "RPBE": null, "ωB97M-V": -29.3}, "spread_in_decades": 10.5}, {"celsius": 250, "log10_per_second": {"r²SCAN+rVV10": -7.3, "CCSD(T) on a cluster": -12.5, "HSE06-D3(BJ)": -7.9, "rev-vdW-DF2": -6.5, "RPBE": null, "ωB97M-V": -11.4}, "spread_in_decades": 6.0}]}]}, "notes": ["Where two minima follow each other on the path, the saddle between them wasn't located. They can differ in conformation or in bonding.", "A separate search over sites and conformers found no product of this equation alone that lies more than 0.05 eV below this path's."], "states": {"about": "All of these are r²SCAN+rVV10's, unless a key names another method. An atom's number is its place in the cell, and a bonded neighbour is any atom within about 1.3 times the sum of the covalent radii, which at a saddle can be a mere contact. Energies count from the surface before the step, with any arriving gas far away. An imaginary wavenumber is from DFT's curvature along a direction that the optimiser's model gave, so its size is a lower limit. Stiff vibrations are the harmonic ones above 1300 cm⁻¹, of the atoms around the reacting bonds alone. Bader's charges are left out where their basins were doubtful, and on a slab with covalent bonds between like atoms, where their signs can mislead. Löwdin's are on another scale, and are too positive by the electrons that their orbitals miss, as their mean shows. A slab's gap and edges are those of the whole thin slab at its k-points, surface states and underside included, so they aren't the material's own. Those points omit Γ, so they can overstate even the slab's gap, and serve only to compare states. Where a molecule has no bound empty level, its LUMO is a state of its box. The dipole is the whole cell's, and is positive where its positive end is on top.", "in_order": [{"state": "the surface before the step", "is": "a minimum", "lengths_Å": {"Si46–Si43": 2.36}, "stiff_vibrations_per_cm": [2154, 2172], "bonded_neighbours_Å": {"Si43": "Si47 2.34, Si52 2.35, Si46 2.36, Si28 2.38", "Si46": "F73 1.61, F72 1.62, Si45 2.36, Si43 2.36"}, "loewdin_charges_e": {"Si43": -0.06, "Si46": 1.19, "mean of all atoms": 0.04}, "gap_eV": {"r²SCAN+rVV10": 1.48, "HSE06-D3(BJ)": 1.9}, "band_edges_from_the_vacuum_eV": {"r²SCAN+rVV10": {"highest_filled": -5.38, "lowest_empty": -3.9}, "HSE06-D3(BJ)": {"highest_filled": -5.63, "lowest_empty": -3.73}}, "dipole_e_Å": -0.2}, {"state": "the first arriving gas", "is": "a molecule of HF", "lengths_Å": {"F75–H76": 0.92}, "stiff_vibrations_per_cm": [4095], "bonded_neighbours_Å": {"F75": "H76 0.92", "H76": "F75 0.92"}, "loewdin_charges_e": {"F75": -0.46, "H76": 0.53, "mean of all atoms": 0.04}, "homo_lumo_gap_eV": {"r²SCAN+rVV10": 9.73, "HSE06-D3(BJ)": 10.74}}, {"state": "the second arriving gas", "is": "a molecule of HF", "lengths_Å": {"F77–H78": 0.92}, "stiff_vibrations_per_cm": [4095], "bonded_neighbours_Å": {"F77": "H78 0.92", "H78": "F77 0.92"}, "loewdin_charges_e": {"F77": -0.46, "H78": 0.53, "mean of all atoms": 0.04}, "homo_lumo_gap_eV": {"r²SCAN+rVV10": 9.73, "HSE06-D3(BJ)": 10.74}}, {"state": "the adsorbed complex", "is": "a minimum off the path, the lowest that was found with the gas whole, which may lie at another site", "energy_eV": -0.75, "lengths_Å": {"F77–H76": 3.04, "F75–H76": 0.94, "F77–H78": 0.94, "H76–F72": 1.61, "F75–F72": 2.55}, "stiff_vibrations_per_cm": [2188, 2192, 3557, 3695], "bonded_neighbours_Å": {"F72": "Si46 1.66", "F75": "H76 0.94", "H76": "F75 0.94", "F77": "H78 0.94", "H78": "F77 0.94"}, "loewdin_charges_e": {"F72": -0.47, "F75": -0.44, "H76": 0.49, "F77": -0.49, "H78": 0.49, "mean of all atoms": 0.04}, "gap_eV": {"r²SCAN+rVV10": 1.48, "HSE06-D3(BJ)": 1.9}, "dipole_e_Å": -0.37}, {"state": "the path's start", "is": "a minimum", "energy_eV": -0.7, "lengths_Å": {"Si46–F75": 3.51, "F77–H76": 3.13, "Si43–H78": 4.31, "F75–H76": 0.94, "F77–H78": 0.94, "Si46–Si43": 2.36}}, {"state": "saddle 1", "is": "a saddle", "energy_eV": 0.62, "lengths_Å": {"Si46–F75": 3.75, "F77–H76": 2.62, "Si43–H78": 1.83, "F75–H76": 0.93, "F77–H78": 1.14, "Si46–Si43": 2.68}, "angles_deg": {"H76–F75–Si46": 31, "Si43–Si46–F75": 74, "F75–H76–F77": 105, "H78–F77–H76": 88, "F77–H78–Si43": 154, "Si46–Si43–H78": 48}, "imaginary_wavenumber_per_cm": 811, "stiff_vibrations_per_cm": [2169, 2195, 3879], "bonded_neighbours_Å": {"Si43": "H78 1.83, Si52 2.34, Si28 2.38, Si47 2.39, Si46 2.68", "Si46": "F73 1.62, F72 1.63, F77 1.87, H74 1.83, Si45 2.38, Si43 2.68", "F75": "H76 0.93", "H76": "F75 0.93", "F77": "H78 1.14, Si46 1.87", "H78": "F77 1.14, Si43 1.83"}, "loewdin_charges_e": {"Si43": -0.11, "Si46": 1.34, "F75": -0.47, "H76": 0.49, "F77": -0.39, "H78": 0.31, "mean of all atoms": 0.04}, "gap_eV": {"r²SCAN+rVV10": 1.45, "HSE06-D3(BJ)": 1.88}, "dipole_e_Å": -0.46}, {"state": "intermediate 1", "is": "a minimum", "energy_eV": -1.47, "lengths_Å": {"Si46–F75": 3.98, "F77–H76": 3.23, "Si43–H78": 1.48, "F75–H76": 0.93, "F77–H78": 2.65, "Si46–Si43": 3.72}, "other_bonds_since_the_reactants": "Si46–F77 formed"}, {"state": "intermediate 2", "is": "a minimum", "energy_eV": -1.47, "lengths_Å": {"Si46–F75": 3.65, "F77–H76": 1.77, "Si43–H78": 1.48, "F75–H76": 0.93, "F77–H78": 2.46, "Si46–Si43": 3.94}, "stiff_vibrations_per_cm": [2162, 2184, 2249, 3894], "bonded_neighbours_Å": {"Si43": "H78 1.48, Si52 2.32, Si28 2.32, Si47 2.33", "Si46": "F72 1.58, F73 1.58, F77 1.61, Si45 2.34", "F75": "H76 0.93", "H76": "F75 0.93", "F77": "Si46 1.61", "H78": "Si43 1.48"}, "loewdin_charges_e": {"Si43": 0.14, "Si46": 1.63, "F75": -0.47, "H76": 0.49, "F77": -0.46, "H78": -0.09, "mean of all atoms": 0.04}, "gap_eV": {"r²SCAN+rVV10": 1.47, "HSE06-D3(BJ)": 1.9}, "dipole_e_Å": -0.34, "other_bonds_since_the_reactants": "Si46–F77 formed"}, {"state": "saddle 2", "is": "a saddle", "energy_eV": -0.16, "lengths_Å": {"Si46–F75": 1.88, "F77–H76": 1.25, "Si43–H78": 1.48, "F75–H76": 1.07, "F77–H78": 2.58, "Si46–Si43": 3.95}, "angles_deg": {"H76–F75–Si46": 81, "Si43–Si46–F75": 65, "F75–H76–F77": 132, "H78–F77–H76": 75, "F77–H78–Si43": 104, "Si46–Si43–H78": 23}, "imaginary_wavenumber_per_cm": 458, "stiff_vibrations_per_cm": [2079, 2146, 2167, 2224], "bonded_neighbours_Å": {"Si43": "H78 1.48, Si52 2.32, Si47 2.33, Si28 2.33", "Si46": "F72 1.59, F73 1.61, F77 1.85, F75 1.88, Si45 2.37", "F75": "H76 1.07, Si46 1.88", "H76": "F75 1.07, F77 1.25", "F77": "H76 1.25, Si46 1.85", "H78": "Si43 1.48"}, "loewdin_charges_e": {"Si43": 0.12, "Si46": 1.61, "F75": -0.39, "H76": 0.48, "F77": -0.46, "H78": -0.09, "mean of all atoms": 0.04}, "gap_eV": {"r²SCAN+rVV10": 1.48, "HSE06-D3(BJ)": 1.91}, "dipole_e_Å": -0.17}, {"state": "the path's end", "is": "a minimum", "energy_eV": -1.49, "lengths_Å": {"Si46–F75": 1.61, "F77–H76": 0.93, "Si43–H78": 1.48, "F75–H76": 1.84, "F77–H78": 5.0, "Si46–Si43": 3.71}, "stiff_vibrations_per_cm": [2160, 2191, 2195, 3929], "bonded_neighbours_Å": {"Si43": "H78 1.48, Si47 2.32, Si52 2.33, Si28 2.34", "Si46": "F73 1.58, F72 1.59, F75 1.61, Si45 2.36", "F75": "Si46 1.61", "H76": "F77 0.93", "F77": "H76 0.93", "H78": "Si43 1.48"}, "loewdin_charges_e": {"Si43": 0.15, "Si46": 1.64, "F75": -0.47, "H76": 0.5, "F77": -0.47, "H78": -0.1, "mean of all atoms": 0.04}, "gap_eV": {"r²SCAN+rVV10": 1.49, "HSE06-D3(BJ)": 1.91}, "dipole_e_Å": -0.38}, {"state": "the surface after the step", "is": "a minimum", "lengths_Å": {"Si46–F75": 1.59, "Si43–H78": 1.48, "Si46–Si43": 3.72}, "stiff_vibrations_per_cm": [2159, 2183, 2211], "bonded_neighbours_Å": {"Si43": "H78 1.48, Si47 2.32, Si52 2.33, Si28 2.34", "Si46": "F73 1.59, F72 1.59, F75 1.59, Si45 2.36", "F75": "Si46 1.59", "H78": "Si43 1.48"}, "loewdin_charges_e": {"Si43": 0.15, "Si46": 1.66, "F75": -0.47, "H78": -0.1, "mean of all atoms": 0.04}, "gap_eV": {"r²SCAN+rVV10": 1.48, "HSE06-D3(BJ)": 1.91}, "band_edges_from_the_vacuum_eV": {"r²SCAN+rVV10": {"highest_filled": -5.46, "lowest_empty": -3.98}, "HSE06-D3(BJ)": {"highest_filled": -5.72, "lowest_empty": -3.81}}, "dipole_e_Å": -0.25}, {"state": "the leaving gas", "is": "a molecule of HF", "lengths_Å": {"F77–H76": 0.92}, "stiff_vibrations_per_cm": [4092], "bonded_neighbours_Å": {"H76": "F77 0.92", "F77": "H76 0.92"}, "loewdin_charges_e": {"H76": 0.53, "F77": -0.46, "mean of all atoms": 0.04}, "homo_lumo_gap_eV": {"r²SCAN+rVV10": 9.74, "HSE06-D3(BJ)": 10.74}}]}, "structures": {"about": "Positions in Å of the reacting groups and the atoms that hold them, with the vacuum along +z. The minima and saddles are r²SCAN+rVV10's. The slab is periodic in its plane, so two bonded atoms may be printed a cell apart.", "the path's start": "Si28 1.95 5.53 11.48; Si43 1.84 5.54 13.86; Si45 3.79 2.14 13.85; Si46 3.34 4.13 15.02; Si47 1.87 7.77 14.58; Si52 -0.11 4.42 14.54; F72 2.36 3.59 16.25; F73 4.44 4.75 16.02; H74 4.56 4.83 13.71; F75 2.00 5.42 18.00; H76 2.11 4.66 17.46; F77 3.79 7.30 17.61; H78 3.19 6.61 17.81", "saddle 1": "Si28 1.96 5.54 11.48; Si43 1.88 5.48 13.85; Si45 3.77 2.16 13.83; Si46 3.65 4.05 15.27; Si47 1.83 7.77 14.52; Si52 -0.07 4.40 14.56; F72 2.53 3.62 16.38; F73 5.00 3.71 16.10; H74 4.64 4.85 13.95; F75 1.31 5.59 17.76; H76 1.74 4.84 17.44; F77 3.76 5.75 16.05; H78 3.02 5.95 15.20", "saddle 2": "Si28 1.90 5.56 11.37; Si43 1.79 5.53 13.70; Si45 3.84 2.07 14.01; Si46 3.97 3.25 16.07; Si47 1.93 7.71 14.52; Si52 -0.08 4.41 14.50; F72 3.88 2.24 17.29; F73 5.53 3.62 16.23; H74 4.68 4.78 14.11; F75 3.66 4.99 16.72; H76 2.65 4.65 16.66; F77 2.16 3.56 16.28; H78 2.95 4.73 14.13", "the path's end": "Si28 1.91 5.55 11.40; Si43 1.77 5.55 13.74; Si45 3.84 2.08 13.98; Si46 3.71 3.32 15.98; Si47 1.90 7.73 14.54; Si52 -0.09 4.40 14.53; F72 4.15 2.28 17.10; F73 4.57 4.61 16.30; H74 4.65 4.69 13.88; F75 2.23 3.70 16.47; H76 0.85 2.82 17.30; F77 0.10 2.32 17.52; H78 2.94 4.78 14.23"}, "run_times": ["r²SCAN+rVV10 relaxation, with the learned potential PET-MAD choosing the steps, 12 runs (72 to 78 atoms): 26 to 72 s each on 16 vCPUs (AMD EPYC).", "r²SCAN+rVV10 single point, with a search for lower electronic states, 18 runs (72 to 78 atoms): 39 to 252 s each on 16 vCPUs (AMD EPYC, Intel Xeon).", "search for the lowest product with the learned potential PET-MAD and D3(BJ), 3 runs (74 to 78 atoms): 104 to 324 s each on 16 vCPUs (AMD EPYC, Intel Xeon).", "r²SCAN+rVV10 relaxation of a molecule in the DFT code, with the learned potential PET-MAD choosing the steps, 2 runs (2 atoms): 11 to 23 s each on 8 vCPUs (AMD EPYC).", "r²SCAN+rVV10 single point of a molecule in the DFT code, with a search for lower electronic states, 2 runs (2 atoms): 17 to 24 s each on 8 vCPUs (AMD EPYC, Intel Xeon).", "relaxations with the learned potential PET-MAD and D3(BJ) (74 atoms): 138 s on 8 vCPUs (AMD EPYC).", "search for the step's paths with the learned potential PET-MAD and D3(BJ) (78 atoms): 1,922 s on 16 vCPUs (AMD EPYC).", "starts for a second search with the learned potential PET-MAD and D3(BJ) (78 atoms): 143 s on 8 vCPUs (Intel Xeon).", "searches for saddles and their ends with a learned potential, and not DFT (78 atoms): 71 s on one shared H100.", "single points on a second search's paths with the learned potential PET-MAD and D3(BJ) (78 atoms): 41 s on 4 vCPUs (Intel Xeon).", "r²SCAN+rVV10 search for saddles and their ends in the DFT code, with the learned potential PET-MAD choosing the steps (78 atoms): 965 s on 16 vCPUs (AMD EPYC).", "first guesses at the step's saddles with the learned potential PET-MAD and D3(BJ) (76 atoms): 209 s on 16 vCPUs (Intel Xeon).", "relaxations with a learned potential, and not DFT (76 atoms): 39 s on one shared H100.", "checks of the proposed structures with the learned potential PET-MAD and D3(BJ) (76 atoms): 14 s on 8 vCPUs (Intel Xeon).", "rev-vdW-DF2 single point of a molecule in the DFT code, with a search for lower electronic states, 2 runs (2 atoms): 9 to 11 s each on 8 vCPUs (AMD EPYC).", "RPBE single point of a molecule in the DFT code, with a search for lower electronic states, 2 runs (2 atoms): 6 to 11 s each on 8 vCPUs (AMD EPYC, Intel Xeon).", "HSE06-D3(BJ) single point of a molecule in the DFT code, with a search for lower electronic states, 2 runs (2 atoms): 12 s each on 8 vCPUs (AMD EPYC).", "ωB97M-V single point of a molecule in the DFT code, with a search for lower electronic states, 2 runs (2 atoms): 30 to 32 s each on 8 vCPUs (AMD EPYC).", "rev-vdW-DF2 single point, with a search for lower electronic states (74 atoms): 35 s on 16 vCPUs (AMD EPYC).", "RPBE single point, with a search for lower electronic states (74 atoms): 24 s on 16 vCPUs (AMD EPYC).", "HSE06-D3(BJ) single point, with a search for lower electronic states (74 atoms): 16 s on one H200.", "ωB97M-V single point, with a search for lower electronic states (74 atoms): 45 s on one H200.", "rev-vdW-DF2 single points on 6 structures in the DFT code, with a search for lower electronic states (78 atoms): 256 s on 16 vCPUs (AMD EPYC).", "RPBE single points on 6 structures in the DFT code, with a search for lower electronic states (78 atoms): 153 s on 16 vCPUs (AMD EPYC).", "HSE06-D3(BJ) single points on 6 structures in the DFT code, with a search for lower electronic states (78 atoms): 121 s on one H200.", "ωB97M-V single points on 6 structures in the DFT code, with a search for lower electronic states (78 atoms): 237 s on one H200.", "r²SCAN+rVV10 force constants by finite differences in the DFT code, 7 runs (74 to 78 atoms): 374 to 884 s each on 16 vCPUs (AMD EPYC, Intel Xeon).", "r²SCAN+rVV10 force constants by finite differences in the DFT code, 2 runs (2 atoms): 25 to 28 s each on 8 vCPUs (AMD EPYC).", "single points of a molecule or a capped cluster in HSE06-D3(BJ), ωB97M-V, r²SCAN+rVV10, in a triple-zeta basis, in the DFT code, 9 runs (2 to 29 atoms): 3 to 49 s each on 8 vCPUs (AMD EPYC, Intel Xeon).", "CCSD(T) of a molecule or a capped cluster in a triple-zeta basis, with MP2 in a quadruple-zeta one, in the DFT code, 7 runs (25 to 29 atoms): 82 to 204 s each on 32 vCPUs (AMD EPYC).", "CCSD(T) of a molecule or a capped cluster in a triple-zeta basis, with MP2 in a quadruple-zeta one, in the DFT code, 2 runs (2 atoms): 3 to 4 s each on 8 vCPUs (AMD EPYC)."]}